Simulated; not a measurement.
{"formula": "ZnSiO3", "space_group": "C2/c", "property": "large polarons", "method": {"name": "r²SCAN, by Fröhlich's model and Feynman's solution of it, from the band masses, the Born charges and the vibrations at Γ", "program": "dft", "known_error": "In our tests on six simple semiconductors and halides, the electrons' coupling lay within 20% of the value that follows from measurements in five (listed by Devreese, arXiv:cond-mat/0004497) and was half of it in CuCl (whose measured phonon we took from memory), and holes, edges of d or f bands and compounds of Pb, Bi or Po weren't tested."}, "notes": ["Masses are in electron masses, at the polar phonons' energy from each band edge, and α is the Fröhlich coupling. The model leaves out short-range forces, which can trap a carrier whatever its α.", "Here k is in the reciprocal vectors of the cell that is given.", "The remaining notes are on the crystal's structure and ground state.", "The measured crystal that matches it was made under high pressure, and may be only metastable at normal pressure.", "The gap in r²SCAN is typically 20 to 30% too narrow, by our tests."], "structure": {"cell": {"a": 9.8, "b": 9.204, "c": 5.294, "beta": 111.73}, "sites": [["Zn", "4e", 0, 0.109, 0.25], ["Zn", "4e", 0, 0.7661, 0.25], ["Si", "8f", 0.1976, 0.4154, 0.2334], ["O", "8f", 0.1207, 0.2606, 0.1253], ["O", "8f", 0.1231, 0.0865, 0.644], ["O", "8f", 0.1448, 0.4735, 0.4737]], "relaxed_in": "r²SCAN", "starting_structure": "a calculated one from the Materials Project"}, "values": {"electron_frohlich_coupling": 2.04, "electron_polaron_binding_meV": 137, "electron_polaron_mass_m_e": 0.63, "hole_frohlich_coupling": 5.41, "hole_polaron_binding_meV": 389, "hole_polaron_mass_m_e": null, "mean_longitudinal_polar_phonon_meV": 66}, "ground_state": {"method": "r²SCAN", "program": "dft", "energy_above_hull_meV_per_atom": 28, "magnetic_order": "none"}, "notes_on_the_results": {"notes": ["ε∞ is 3.05 and ε₀ is 8.22, and 1/ε∞ − 1/ε₀, as a mean over directions, is 0.204. The longitudinal polar modes that screen most lie between 28 and 139 meV. One mean stands for them only roughly.", "Electrons, at Γ: the conductivity mass is 0.43, and α uses ⟨√m⟩² = 0.43. Summed over the polar modes, α is 2.04, and with a mean phonon of 66 meV the length √(ħ/2mω) is 11.7 Å. The polaron is bound by 137 meV, and its mass is 0.63.", "Holes, at the zone-boundary point k = (0, 1, 0): the conductivity mass is 2.9, and α uses ⟨√m⟩² = 3.1. Summed over the polar modes, α is 5.41, and with a mean phonon of 66 meV the length √(ħ/2mω) is 4.3 Å. The polaron is bound by 389 meV, and its mass is 20. With the band's anisotropy, the coupling is taken to add to the polaron's mass as α = 5.99 would in a round band. The polaron's mass counts as no value, since at so strong a coupling it rises steeply with any error in α, and the carrier may trap itself. Another valley at a point near k = (0.44, 0.68, −0.39), 0.07 eV further from the gap, is left out.", "The remaining notes are on the crystal's structure and ground state.", "The crystal's relaxation began in space group P2_1/c with 40 atoms in the primitive cell, and ended within 0.03 Å of the higher symmetry of space group C2/c."]}, "run_times": {"this_property": ["r²SCAN DFPT Γ-point phonons, permittivity and Born charges with their ground state (20 atoms, 45 k-points, further k-points of its own for the field's response): 3.3 min on 4 vCPUs (Intel Xeon Platinum 8124M).", "r²SCAN single point with band energies, 2 runs (20 atoms, 45 k-points, bands at 105 k-points): 9 to 12 s each on 16 vCPUs (AMD EPYC).", "r²SCAN single point with band energies, 3 runs (20 atoms, 45 k-points, bands at 17 k-points): 9 to 12 s each on 4 vCPUs (AMD EPYC), summing to 32 s.", "Together these used 21 vCPU-minutes."]}}